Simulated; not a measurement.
{"step": "TaHCp2(NH)* → TaCp2(NH)* + H*", "abbreviations": {"Cp": "cyclopentadienyl, C5H5"}, "face": "ε-TaN(10-11)", "about": "Part of a network of reactions for the thermal atomic layer deposition of TaN on itself. The slab was cut from the crystal at rev-vdW-DF2's lattice (a = 5.210, c = 2.913 Å), and is 9.2 Å thick, with its lowest 58% of atoms held and N outermost. In rev-vdW-DF2 it had the lowest surface energy of 12 endings with the film's own formula, of 4 low-index faces that aren't polar, each in its smallest cell. In rev-vdW-DF2's tests of this slab with Cl, CO and an adatom, a finer k-mesh than the energies' moved an energy of adsorption by up to 0.02 eV (0.7%), a wider cell (where the site was the same) by 0.006 eV (0.3%), and more held layers by 0.03 eV (1.1%), where the percentages are of those energies' mean size. Vibrations are taken on a rigid slab, so by the reduced mass the stretch of a bond to one of its N, other than H's, can be a quarter or more too low. The film is taken to be this form of the crystal, though it may grow in another, or be amorphous.", "method": "Plane-wave PAW DFT in our DFT code. rev-vdW-DF2 made the structures and vibrations, from starts that learned potentials proposed, and r²SCAN+rVV10, optB88-vdW and RPBE are single points on those structures. optB88-vdW is close kin to rev-vdW-DF2, so their agreement shows little, and RPBE has no dispersion, so it binds large fragments too weakly. A star marks what is adsorbed. Each fragment is alone in its cell on a clean face, where a film that grows is crowded and rough. Energies are electronic, with no zero-point energy unless they say so. The slab is Ta84N84, with its lowest 98 atoms held, in a cell of 1.96 nm² by 27.5 Å, with a dipole correction. Its k-mesh is 2×2 shifted for structures and 2×2 shifted for energies, which are extrapolated from a Gaussian smearing of 0.2 eV. Each energy had a search for lower electronic states. rev-vdW-DF2's also tested for a magnet, and the other methods have spin only where it found one. Wavenumbers are with the slab held still, so by the reduced mass the stretch of a bond to one of its atoms is too low, by up to about half where that atom is much the lighter. Reactants and products are each at their lowest found, and apart, from runs that aren't among those timed here. Atoms count as bonded within 1.22 times the sum of their covalent radii plus 0.1 Å, and hollows of different stacking aren't told apart.", "search": "The learned potential PET-MAD began 18 scans and 40 guesses with the bonds half made, and refined the lowest, which it also tried at 24 other places. Another learned potential climbed from 32 copies of the lowest tops. A second search began from a low pose of TaHCp2(NH)* that DFT had relaxed. DFT tried 4 of the lowest paths, and a lower one may exist. Moves between sites and conformers are taken to be faster than the step. One calculator jumped between all these structures, which is the likely cause of any warning on its trajectory's energy.", "known_errors": ["Against 15 barriers of small molecules on Ru, Rh, Ir and NiAl, derived from measurements (three are those of functionals that match molecular beams, one of them RPBE), the mean absolute error was 0.41 eV (46% of the mean size) in rev-vdW-DF2, 0.50 (55%) in r²SCAN+rVV10, 0.35 (39%) in optB88-vdW and 0.16 (18%) in RPBE. On average rev-vdW-DF2 put the 7 from the gas 0.56 eV (77%) too low, the 5 splittings on the surface 0.29 eV (31%) too low and the 3 recombinations 0.28 eV (22%) too high. In rev-vdW-DF2, 29 differences between them of over 0.2 eV (0.87 on average) were 58% off, and 86% had the right sign. So rev-vdW-DF2 missed our pass mark (0.2 eV and 25%, with differences under 50% off and 85% right in sign). RPBE met it. Trends between faces are barely tested. No measured case had a halogen, a precursor or a large ligand, or was on Mo or a silicide.", "In all 26 whole reactions that were checked against tabulated enthalpies (of metal halides, carbonyls and RuO₄), all four methods put the way from the gaseous precursor to the film too far uphill, by a mean 1.6 to 1.9 eV a molecule (47% to 57% of the mean size). Their spread doesn't show this error, and how it's shared among the steps is unknown.", "A random 162 steps were searched again on PET-MAD alone, about three times as hard and from another seed. In rev-vdW-DF2 its top was over 0.1 eV lower (about 14% of a typical barrier) in 24, and that much higher in 11. Only 10 of the lower ones were converged saddles that lead to the products, and those were at most 0.5 eV lower.", "As a test of the program alone, VASP made r²SCAN+rVV10 single points on the same structures for 1099 steps of smaller fragments without spin. Its barriers differed from our DFT code's by a mean 0.004 eV (0.6% of their mean size), and by at most 0.03."], "outcome": "The top is a saddle that was converged on DFT's forces, with a negative curvature along its mode. DFT relaxations from its two sides gave the structures before and after it. Those could stop at 0.05 eV/Å, so either may be a shelf and no true minimum.", "top_above_the_reactants_eV": {"rev-vdW-DF2": 0.14, "r²SCAN+rVV10": 0.16, "optB88-vdW": 0.14, "RPBE": 0.1, "range": "0.06 eV, 44% of their mean size (0.02 eV without RPBE)"}, "reaction_energy_eV": {"rev-vdW-DF2": -0.5, "r²SCAN+rVV10": -0.55, "optB88-vdW": -0.51, "RPBE": -0.54, "range": "0.05 eV, 10% of their mean size (0.05 eV without RPBE)", "signs": "agree"}, "rates": {"about": "By transition-state theory, at kT/h over the highest in free energy of the top and the two sides, with no tunnelling, diffusion or count of equivalent paths. Where two fragments meet, a constant is per site, and is to be multiplied by both coverages. The adsorbate's atoms vibrate harmonically on a rigid slab, with imaginary modes and those under 50 cm⁻¹ raised to that, which understates the entropy of what is loosely bound.", "°C": [200, 300, 400], "forward": {"rev-vdW-DF2_zero_point_change_to_the_top_eV": -0.06, "rev-vdW-DF2_prefactor_over_the_top_at_300_°C_per_s": "1.1e+13", "log10_rate_constant_per_s": {"rev-vdW-DF2": [12.1, 12.4, 12.5], "r²SCAN+rVV10": [12.0, 12.2, 12.4], "optB88-vdW": [12.1, 12.3, 12.5], "RPBE": [12.6, 12.7, 12.8], "range": [0.6, 0.5, 0.4], "range_without_RPBE": [0.1, 0.2, 0.1]}}, "backward": {"rev-vdW-DF2_zero_point_change_to_the_top_eV": -0.08, "rev-vdW-DF2_prefactor_over_the_top_at_300_°C_per_s": "1.0e+13", "log10_rate_constant_per_s": {"rev-vdW-DF2": [6.9, 8.0, 8.8], "r²SCAN+rVV10": [6.3, 7.5, 8.4], "optB88-vdW": [6.7, 7.9, 8.7], "RPBE": [6.9, 8.0, 8.8], "range": [0.6, 0.5, 0.4], "range_without_RPBE": [0.6, 0.5, 0.4]}}}, "in_rev-vdW-DF2": {"apart": {"TaHCp2(NH)*": "Ta to 2 N and 4 Ta; C to 2 Ta (×2); C to 1 Ta (×2); C to 1 N and 2 Ta; H to 2 Ta; N to 2 Ta", "TaCp2(NH)*": "Ta to 2 N and 4 Ta; C to 2 Ta (×2); C to 1 N and 2 Ta; C to 1 Ta (×2); N to 2 Ta", "H*": "H to 2 Ta"}, "along_the_path": {"before": {"eV_against_the_top_on_the_structures_mesh": -0.14, "parting_Ta1–H22_Å": 2.1, "bonded": "Ta to 2 N and 4 Ta; C to 2 Ta (×2); C to 1 Ta (×2); C to 1 N and 2 Ta; H to 2 Ta; N to 2 Ta"}, "top": {"eV_against_the_top_on_the_structures_mesh": 0.0, "parting_Ta1–H22_Å": 2.79, "bonded": "Ta to 2 N and 4 Ta; C to 2 Ta (×2); C to 1 Ta (×2); C to 1 N and 2 Ta; H to 2 Ta; N to 2 Ta"}, "after": {"eV_against_the_top_on_the_structures_mesh": -0.65, "parting_Ta1–H22_Å": 3.83, "bonded": "Ta to 2 N and 4 Ta; C to 2 Ta (×2); C to 1 Ta (×2); C to 1 N and 2 Ta; H to 2 Ta; N to 2 Ta"}}, "at_the_top": {"bonds_to_the_slab_Å": {"Ta1–N(s)": [2.12, 2.14], "Ta1–Ta(s)": [2.87, 3.03, 3.29, 3.34], "C12–Ta(s)": [2.34, 2.4], "C14–Ta(s)": [2.38, 2.39], "C16–Ta(s)": [2.36], "C18–Ta(s)": [2.4], "C20–N(s)": [1.48], "C20–Ta(s)": [2.63, 2.68], "H22–Ta(s)": [2.0, 2.23], "N23–Ta(s)": [2.15, 2.19]}, "own_bonds_Å": {"Ta1–C2": 2.52, "Ta1–C4": 2.51, "C2–C4": 1.41, "Ta1–C6": 2.49, "C4–C6": 1.43, "Ta1–C8": 2.51, "C6–C8": 1.41, "Ta1–C10": 2.52, "C2–C10": 1.42, "C8–C10": 1.42, "C12–C14": 1.52, "Ta1–C16": 2.54, "C14–C16": 1.53, "Ta1–C18": 2.5, "C16–C18": 1.51, "C12–C20": 1.59, "C18–C20": 1.59, "Ta1–N23": 2.16}, "bader_charge_e": -1.2, "bader_charges_e": {"Ta1": 2.03, "C2": -0.12, "C4": -0.14, "C6": -0.15, "C8": -0.11, "C10": -0.13, "C12": -0.47, "C14": -0.42, "C16": -0.36, "C18": -0.45, "C20": 0.33, "N23": -1.4}, "work_function_eV": {"clean": 4.27, "with_it": 3.55}, "d_band_centre_of_the_bonded_atoms_when_clean_eV": 0.92, "largest_move_of_a_slab_atom_Å": 0.2, "wavenumbers_cm-1": "541i 70 93 101 138 144 162 227 236 260 271 279 313 362 376 405 453 457 509 543 583 589 593 632 659 727 751 775 786 802 813 823 832 833 848 877 896 905 916 923 932 1007 1011 1022 1048 1057 1061 1066 1132 1152 1174 1213 1221 1235 1253 1259 1268 1367 1369 1431 1438 2863 2885 2947 3012 3029 3112 3130 3142 3146 3160 3271", "structure_Å": "Ta1 0.00 0.00 1.15; C2 -0.94 -0.62 3.40; H3 -2.01 -0.46 3.57; C4 0.08 0.32 3.63; H5 -0.05 1.32 4.04; C6 1.32 -0.26 3.24; H7 2.30 0.21 3.27; C8 1.05 -1.58 2.80; H9 1.78 -2.29 2.41; C10 -0.34 -1.80 2.89; H11 -0.87 -2.70 2.58; C12 0.10 4.66 0.85; H13 0.16 5.57 1.47; C14 -1.14 3.81 1.07; H15 -1.91 4.21 1.76; C16 -0.71 2.41 1.51; H17 -1.29 2.11 2.39; C18 0.79 2.33 1.56; H19 1.22 2.12 2.55; C20 1.37 3.76 1.18; H21 1.86 4.19 2.07; H22 2.71 0.18 0.49; N23 -2.03 -0.53 0.63; H24 -2.24 -1.42 1.09; Ta(s) -1.11 -1.06 -1.28; Ta(s) -1.50 2.27 -0.71; Ta(s) 2.20 -1.54 -0.84; N(s) -0.05 0.78 -0.82; Ta(s) 1.88 1.72 -0.48; N(s) 0.38 -1.80 0.07; Ta(s) 1.01 4.57 -1.30; Ta(s) -1.69 5.49 -0.52; N(s) 2.38 3.68 0.10; Ta(s) -3.79 0.02 -0.49"}}, "notes": ["Whatever has over nine atoms other than H is in a wider cell than the rest. Each energy is taken against its own cell's clean slab."], "run_times": ["a search for a fragment's poses with the learned potential PET-MAD (192 atoms): 2,172 s on 16 vCPUs (Intel Xeon).", "a search for a step's saddles with the learned potential PET-MAD, 2 runs (192 atoms): 2,332 to 2,540 s each on 16 vCPUs (Intel Xeon).", "rev-vdW-DF2 search for a saddle and its ends in our DFT code, with the learned potential PET-MAD choosing the steps, 3 runs (192 atoms): 5,647 to 8,314 s each on 16 vCPUs (Intel Xeon).", "rev-vdW-DF2 relaxation of a slab in our DFT code (168 atoms): 202 s on 16 vCPUs (Intel Xeon).", "a run of our DFT code that needed more memory, 2 runs (168 to 192 atoms): 310 to 312 s each on 16 vCPUs (AMD EPYC, Intel Xeon).", "rev-vdW-DF2 single point on a slab in our DFT code, with a search for lower electronic states, 2 runs (168 to 192 atoms): 559 to 890 s each on 32 vCPUs (AMD EPYC).", "r²SCAN+rVV10 single point on a slab in our DFT code, with a search for lower electronic states, 2 runs (168 to 192 atoms): 686 to 1,000 s each on 16 vCPUs (Intel Xeon).", "optB88-vdW single point on a slab in our DFT code, with a search for lower electronic states, 2 runs (168 to 192 atoms): 407 to 496 s each on 16 vCPUs (Intel Xeon).", "RPBE single point on a slab in our DFT code, with a search for lower electronic states, 2 runs (168 to 192 atoms): 431 to 506 s each on 16 vCPUs (Intel Xeon).", "rev-vdW-DF2 single point on a slab in our DFT code, with a search for lower electronic states (168 atoms): 192 s on 16 vCPUs (AMD EPYC).", "searches for saddles and their ends with a learned potential, and not DFT (192 atoms): 37 s on one shared H100.", "rev-vdW-DF2 force constants of an adsorbate by finite differences in our DFT code, 4 runs (192 atoms): 3,822 to 19,339 s each on 16 vCPUs (Intel Xeon)."]}